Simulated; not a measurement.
{"formula": "U3Si", "space_group": "I4/mcm", "property": "plasma frequency and Fermi velocity", "method": {"name": "r²SCAN", "program": "The DFT code and BoltzTraP2 26.3.1", "known_error": "In our tests on 28 metals, its plasma frequencies missed the measured ones by 13% in the median and were mostly too high, most of all in the magnets Fe and FeSn, at 1.7 and 2.6 times the measured."}, "notes": ["BoltzTraP2 interpolated the bands from 834 irreducible k-points. The sums over the Fermi surface are at 300 K, without spin–orbit coupling. The plasma frequency is Drude's, unscreened. All electrons are taken to have one mean free path λ, which isn't calculated. Correlations that make electrons heavier are left out.", "In reality an actinide's 5f bands are much changed by spin–orbit coupling and by correlation, which are left out, so these figures are only a rough guide wherever those bands reach the Fermi level.", "These are the figures of the magnetic order that is given, and can change much with that order.", "The remaining notes are on the crystal's structure and ground state.", "A partly filled 5f shell has several states in r²SCAN, and a calculation can end in one that is up to 0.1 eV per atom above the lowest, with another gap and another ranking of the magnetic orders. In our tests, r²SCAN's volumes for metals with moments on uranium ran from 4% too small to 7% too large.", "DFT can miss strong correlation in the 5f bands of uranium, so the real states at the Fermi level may be quite different.", "r²SCAN can give a metal moments that are too large, or that the real one lacks, and can choose the wrong order."], "caution": "The crystal's structure or ground state is in some doubt; see the notes after the results.", "structure": {"cell": {"a": 5.971, "c": 8.553}, "sites": [["U", "4b", 0, 0.5, 0.25], ["U", "8h", 0.2199, 0.7199, 0], ["Si", "4a", 0, 0, 0.25]], "relaxed_in": "r²SCAN", "starting_structure": "a measured one from the Crystallography Open Database"}, "values": {"plasma_frequency_eV": 3.35, "rms_fermi_velocity_1e5_m_per_s": 2.34, "resistivity_times_mean_free_path_1e-16_ohm_m2": 11.6, "lowest_plasma_frequency_eV": 3.15, "highest_plasma_frequency_eV": 3.72, "resistivity_times_mean_free_path_along_best_axis_1e-16_ohm_m2": 9.74, "resistivity_times_mean_free_path_along_worst_axis_1e-16_ohm_m2": 12.9, "spin_polarisation_of_current_percent": -33}, "ground_state": {"method": "r²SCAN", "program": "dft", "energy_above_hull_meV_per_atom": 5, "magnetic_order": "ferromagnetic"}, "notes_on_the_results": {"notes": ["The plasma frequency is 3.15 eV in the ab plane and 3.72 along c, with a root mean square of 3.35.", "The resistivity times λ is 12.9 × 10⁻¹⁶ Ω m² in the ab plane and 9.74 along c, with a harmonic mean of 11.6.", "The mean plasma frequency is 1.95 eV for the majority spin and 2.73 eV for the minority spin, which add in squares. In these sums the two spins have 0.97 and 0.54 states per eV and atom, with root-mean-square velocities of 1.69 and 3.18 × 10⁵ m/s. With one relaxation time, the current's spin polarisation is 33%, in favour of the minority spin.", "The remaining notes are on the crystal's structure and ground state.", "The ground state's moments on uranium are the spins alone, without the orbital moments that spin–orbit coupling brings. The real moments on uranium, and their order, may be quite different, and in many such metals they vanish."]}, "run_times": {"this_property": ["r²SCAN single point with band energies, 8 runs (8 atoms, 600 k-points, spin-polarised): from 30 s (bands at 126 k-points) to 55 s (bands at 330 k-points) on 16 vCPUs (AMD EPYC), summing to 6.2 min.", "BoltzTraP2, band interpolation and Boltzmann transport, 4 runs (8 atoms, 21 bands): from 7 s (126 irreducible k-points) to 14 s (834 irreducible k-points) on 4 vCPUs (AMD EPYC), summing to 37 s.", "Together these used 1.7 vCPU-hours."]}}